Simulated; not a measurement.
{"formula": "MgNbRuRh", "space_group": "F-43m", "property": "relaxed structure and formation energy", "method": {"name": "r²SCAN", "program": "dft", "known_error": "On alloys and other crystals with few anions or none in our tests, it missed measured formation enthalpies by 0.05 eV per atom and volumes by 1.5% on average. Its competing phases and elements may have used any of our builds. Put on one zero, their energies agreed within 0.13 meV per atom in nine of ten, but about one magnetic run in fifty ended in another state."}, "notes": ["A learned potential took the relaxation's first steps, and DFT finished it. No distortion of lower symmetry was looked for, except any that an order of spins or orbitals brings, so the crystal may be unstable against one.", "The hull is built from a list of measured and predicted phases of these elements, in the same method. Most of those were relaxed by a learned potential and then loosely by DFT, which in a few left the potential's cell as it was.", "In our tests the cohesive energies of 22 transition metals missed by 0.4 eV per atom on average, and a compound carries its elements' errors in proportion.", "The states at the Fermi level are averaged over about 0.1 eV.", "Our list of phases has no other structure of this formula, so none was compared."], "values": {"formation_energy_eV_per_atom": -0.49, "energy_above_hull_meV_per_atom": 2, "cohesive_energy_eV_per_atom": 5.46, "band_gap_eV": 0.0, "states_at_fermi_level_per_eV_per_atom": 0.11, "unenhanced_sommerfeld_coefficient_mJ_per_K2_per_mol_of_atoms": 0.25, "density_g_per_cm3": 8.81, "volume_Å3_per_atom": 15.14, "magnetic_order": "none", "dimensions_of_bonding": 3, "is_polar": false, "nearest_neighbours_Å": {"Mg–Rh": 2.7, "Mg–Ru": 2.7, "Nb–Ru": 2.7}, "neighbours": {"Mg": "4 Ru at 2.70 Å, 4 Rh at 2.70 Å and 6 Nb at 3.12 Å", "Nb": "4 Ru at 2.70 Å, 4 Rh at 2.70 Å and 6 Mg at 3.12 Å", "Ru": "4 Nb at 2.70 Å, 4 Mg at 2.70 Å and 6 Rh at 3.12 Å", "Rh": "4 Mg at 2.70 Å, 4 Nb at 2.70 Å and 6 Ru at 3.12 Å"}, "lowest_mixture_of_other_formulas": [{"formula": "Mg3NbRh4", "space_group": "I4/mmm", "share_of_atoms": 0.5, "formation_energy_eV_per_atom": -0.617, "structure_is_by_analogy": true}, {"formula": "MgNb3Ru4", "space_group": "I4/mmm", "share_of_atoms": 0.5, "formation_energy_eV_per_atom": -0.366, "structure_is_from": "Alexandria"}], "energy_above_that_mixture_meV_per_atom": 2}, "structure": {"cell": {"a": 6.234}, "sites": [["Mg", "4a", 0, 0, 0], ["Nb", "4b", 0.5, 0.5, 0.5], ["Ru", "4c", 0.25, 0.25, 0.25], ["Rh", "4d", 0.75, 0.75, 0.75]], "relaxed_in": "r²SCAN", "before_relaxation": {"source": "a calculated one from the Open Quantum Materials Database", "space_group": "F-43m", "cell": {"a": 6.274}, "sites": [["Mg", "4a", 0, 0, 0], ["Nb", "4b", 0.5, 0.5, 0.5], ["Ru", "4c", 0.25, 0.25, 0.25], ["Rh", "4d", 0.75, 0.75, 0.75]]}}, "notes_on_the_results": {"notes": ["The formation energy is relative to hcp Mg, bcc Nb, hcp Ru and fcc Rh.", "The relaxed crystal is itself among the listed phases, one from OQMD.", "No lower state came from starting with parallel spins.", "It has no gap, as the valence and conduction bands overlap, by at least 0.27 eV."]}, "run_times": {"relaxation_and_ground_state": ["The learned potential PET-MAD, first guess at the structure, which DFT may not use (4 atoms): 11 s on 4 vCPUs (AMD EPYC).", "r²SCAN single point, 4 runs (4 atoms): from 6 s (5×5×5 k-mesh, spin-polarised) to 8 s (8×8×8 k-mesh, spin-polarised, light settings) on 4 vCPUs, summing to 26 s.", "r²SCAN relaxation, 2 runs (4 atoms): 11 s (9×9×9 k-mesh, 5 steps) and 13 s (15×15×15 k-mesh, 4 steps) on 4 vCPUs.", "r²SCAN single point with band energies (4 atoms, 9×9×9 k-mesh, bands at 132 k-points): 9 s on 4 vCPUs (AMD EPYC).", "r²SCAN single point with band energies, 3 runs (4 atoms, 9×9×9 k-mesh): from 6 s (bands at 12 k-points) to 12 s (bands at 379 k-points) on 4 vCPUs (AMD EPYC), summing to 24 s.", "Together these used 6.3 vCPU-minutes."]}}